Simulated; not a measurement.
{"subject": "A step of wet etching: the Si–N bond of Si(OH)₂F–NHSiH₃, attacked in water by H₃PO₄ with H₃O⁺, with 3 further water molecules", "context": "The cluster is a free molecule that stands for one site of silicon nitride, with no lattice to hold it. The etchant is met in hot phosphoric acid. Clusters and etchants are crossed systematically, so this needn't be a workable etch, and one step's rate isn't a film's etch rate.", "cluster_smiles": "O[Si:1](O)(F)[NH:2][SiH3]", "etchant_smiles": "[OH:3]P(O)(O)=O.[OH3+]", "numbered_atoms": "1 is the centre, 2 leaves it, and 3 or an atom like it attacks. Protons on N, O, S and halogens are free to move, so the names are of the starting forms.", "total_charge": 1, "method": {"search": "A learned potential (OrbMol-v2), with a correction for the solvent that we fitted to DFT, searched at random for the complexes, intermediates and saddles, with protons passing directly or by way of the other molecules. It kept only paths on which the named etchant breaks the named bond, though a water may bind the centre too, and which leave the cluster's other bonds whole. So an attack by another of the molecules, on another bond or on a capping group may be faster. Most of that search ran on a quicker network that we taught to copy the potential, which then refined the lowest. All structures are closed shells, so no path by way of radicals, or of the solid's own electrons and holes, was searched.", "structures_and_vibrations": "B3LYP-D4 in PySCF, in a C-PCM continuum of water with SMD's radii (but at least 2 Å for metals), then converged the lowest candidates, followed each saddle downhill to both its ends by relaxations in short steps, and gave the vibrations, by differences of its forces. Its basis is def2-SVP on H to F, and def2-TZVP on heavier atoms without the main groups' f functions, with diffuse functions on N, chalcogens and halogens. Every structure, vibration and energy here is from DFT or beyond. ", "energies": "Final energies are single points by PySCF, in the def2-TZVPD basis with density fitting, in SMD's continuum of water at 25 °C, with SMD18's radii for Br and I and at least 2 Å for each metal. Elements past Kr have def2's scalar-relativistic core potentials, and there is no other relativity, no spin–orbit coupling and no counterpoise correction. The second continuum is C-PCM, with 1.2 times the van der Waals radii (1.32 Å for H, and at least 2.4 Å for metals) and no surface tensions. The values in a vacuum are on the same structures. There most ions with two or more negative charges don't bind their last electrons, which only the basis holds in. CCSD(T) is a composite estimate of its basis limit in a vacuum, with ωB97M-V's solvation energy added: Hartree–Fock in quadruple zeta, MP2's correlation extrapolated from triple and quadruple zeta (both by PySCF), and Psi4's DLPNO-CCSD(T) less its local MP2 in triple zeta, with its normal cut-offs, but for a tight one on pairs and looser ones on triples. The bases are jun-cc-pV(n+d)Z for H, B to F and Al to Cl, cc-pwCVnZ for the d block, and aug-cc-pwCVnZ less its highest diffuse shell for the heavier p block, with core potentials from Cu on. The d block's outer cores and the heavier p block's d shells are correlated, and other cores are frozen. On 14 small reactions of ours, the local approximation was 0.014 eV (0.6% of their mean size) from canonical CCSD(T) on average, and at most 0.04 eV (3%), and bound every complex a little too weakly.", "charges_and_bond_orders": "Charges, Wiberg's bond orders (both in intrinsic atomic orbitals) and frontier levels are ωB97M-V's in SMD. Atoms are numbered by their lines in that point's own structure, and angles are in degrees.", "free_energies": "A free energy adds to each method's energy the zero-point and thermal terms of a rigid rotor and harmonic oscillator, with Grimme's free-rotor entropy for soft modes, at 1 mol/L. Each state is the lowest arrangement that was found for it, with no symmetry number or entropy of conformers, so values are for one bond. Changes of conformer and of hydrogen bonds, the moves of protons away from an intermediate's centre or within the reactants' and products' complexes, and a metal's uptake of water are all taken to be fast.", "barriers_and_rates": "The barrier is the largest rise in free energy along the path, from the separate reactants, their complex, or any intermediate that is reached before that rise's top. B3LYP-D4, with estimated thermal terms, judges which minima off the path are so reached. But where such a minimum seemed deep enough to raise the barrier, and its way in lay within about 30 kJ/mol of that top, ωB97M-V at 25 °C settles it for all methods. Every method's barrier is along the path that is lowest by ωB97M-V, which needn't be its own lowest. Rates are Eyring's, with no tunnelling or recrossing. The continuum is that of pure water at 25 °C at every temperature, which is a rough stand-in for a hot or concentrated bath, and its own entropy is counted in the energy. Bringing molecules together costs a gas's entropy here, so a barrier from the separate reactants probably grows too fast with temperature, by roughly 15 kJ/mol in 100 K, and these rates give no reliable activation energy."}, "known_errors": "These calculations missed their check against measurements, in every method. On 31 measured rates of molecules in water, ωB97M-V's barriers are 13 kJ/mol (17%) off on average, which is over a hundredfold in rate. It orders 49 of 53 clearly different pairs of molecules' rates rightly, but its differences are about as far off as the measured ones are large. Against 19 etch rates of Si, Ge and their compounds, each taken as one site's barrier, it's 27 kJ/mol (30%) off, and orders only 16 of 21 clear pairs rightly, so it doesn't predict selectivities. Its 22 activation energies are 30 kJ/mol (51%) too low on average. No molecule tested an oxidation, fluoride's attack on Si, or any bond of Si or Ge but Si–O, and nothing tested HfO₂, ZrO₂, a low-k film or any III–V compound but AlN. For Si–N bonds, ωB97M-V's barriers are 38 kJ/mol (40%) too low on average against six etch rates of silicon nitride, and they wrongly make it faster than silica in dilute HF. In our own tests, three new searches in place of the one, with an earlier and less thorough way of following them up, moved 102 barriers by 4 kJ/mol (6%) on average, 13 of them by over 10, and by at most 26. Converging and vibrating the structures again in a triple-zeta basis on every atom moved 21 smaller cases' barriers by 1.2 kJ/mol (1.4%) on average, and by at most 4. The forces leave out the grid's response. Adding it, on a finer grid, moved 34 structures' free energies by 0.3 kJ/mol on average (0.4% of a typical barrier), and by at most 3.", "separate_reactants": {"about": "The zero of every level is the cluster alone at 1 mol/L, and the etchant together with its waters at 1 mol/L, each in the continuum. That leaves out the coming together of H₃PO₄ and H₃O⁺ from a dilute bath, whose free energy is +10 kJ/mol by ωB97M-V at 1 mol/L, from three waters round each. The etchant's waters are arranged as in a further search, for forms with fewer hydrogen bonds, whose softer vibrations lower the free energy. ", "cluster": {"centre": "Si2", "centre's_charge": 1.97, "centre's_neighbours": [{"atoms": "Si2–N5", "group": "NH(Si), which leaves", "length_ang": 1.689, "bond_order": 0.81, "charge": -1.22, "hydrogen_bonds_accepted": 0}, {"atoms": "Si2–O1", "group": "OH", "length_ang": 1.632, "bond_order": 0.77, "charge": -0.91, "hydrogen_bonds_accepted": 0, "angle_from_the_leaving_atom": 114}, {"atoms": "Si2–O3", "group": "OH", "length_ang": 1.63, "bond_order": 0.76, "charge": -0.91, "hydrogen_bonds_accepted": 0, "angle_from_the_leaving_atom": 106}, {"atoms": "Si2–F4", "group": "F", "length_ang": 1.616, "bond_order": 0.61, "charge": -0.59, "hydrogen_bonds_accepted": 0, "angle_from_the_leaving_atom": 113}], "highest_filled_eV": -10.157, "lowest_empty_eV": 0.668}, "etchant_with_its_waters": {"molecules": "H₄PO₄⁺ + 4 H₂O", "highest_filled_eV": -12.009, "imaginary_modes_counted_as_real_per_cm": ["22i"]}}, "mechanism": "associative: the centre takes a new group, and the bond breaks afterwards", "lowest_path_found": [{"point": "the reactants' complex", "molecules": "Si₂H₇NO₂F⁺ + H₃PO₄ + 4 H₂O", "free_energy_at_25_C_kJ_per_mol": {"ωB97M-V": 33.8, "PBE0-D3(BJ)": 20.8, "r²SCAN-D4": 23.9, "LC-ωPBE-D3(BJ)": 32.5, "ωB97M-V in C-PCM": 33.0}, "energy_without_thermal_terms_by_ωB97M-V_kJ_per_mol": -59.1, "centre": "Si2", "centre's_charge": 2.0, "centre's_neighbours": [{"atoms": "Si2–N5", "group": "NH₂(Si), which leaves", "length_ang": 1.807, "bond_order": 0.57, "charge": -0.99, "hydrogen_bonds_accepted": 0}, {"atoms": "Si2–O1", "group": "OH", "length_ang": 1.594, "bond_order": 0.85, "charge": -0.92, "hydrogen_bonds_accepted": 0, "angle_from_the_leaving_atom": 108}, {"atoms": "Si2–O3", "group": "OH", "length_ang": 1.607, "bond_order": 0.81, "charge": -0.89, "hydrogen_bonds_accepted": 1, "angle_from_the_leaving_atom": 108}, {"atoms": "Si2–F4", "group": "F", "length_ang": 1.593, "bond_order": 0.66, "charge": -0.57, "hydrogen_bonds_accepted": 0, "angle_from_the_leaving_atom": 103}]}, {"point": "saddle 1", "what": "Between the two ends of its descents, Si2–O11 forms.", "unstable_mode_per_cm": "32i", "that_mode_mostly_changes": ["Si2–O11"], "free_energy_at_25_C_kJ_per_mol": {"ωB97M-V": 33.9, "PBE0-D3(BJ)": 32.0, "r²SCAN-D4": 32.5, "LC-ωPBE-D3(BJ)": 35.4, "ωB97M-V in C-PCM": 38.1}, "energy_without_thermal_terms_by_ωB97M-V_kJ_per_mol": -60.7, "centre": "Si2", "centre's_charge": 1.96, "centre's_neighbours": [{"atoms": "Si2–N5", "group": "NH₂(Si), which leaves", "length_ang": 1.82, "bond_order": 0.57, "charge": -0.96, "hydrogen_bonds_accepted": 0}, {"atoms": "Si2–O1", "group": "OH", "length_ang": 1.618, "bond_order": 0.8, "charge": -0.89, "hydrogen_bonds_accepted": 0, "angle_from_the_leaving_atom": 115}, {"atoms": "Si2–O3", "group": "OH", "length_ang": 1.62, "bond_order": 0.79, "charge": -0.88, "hydrogen_bonds_accepted": 1, "angle_from_the_leaving_atom": 115}, {"atoms": "Si2–F4", "group": "F", "length_ang": 1.615, "bond_order": 0.61, "charge": -0.59, "hydrogen_bonds_accepted": 0, "angle_from_the_leaving_atom": 97}, {"atoms": "Si2–O11", "group": "O(P)", "length_ang": 2.416, "bond_order": 0.16, "charge": -1.02, "hydrogen_bonds_accepted": 0, "angle_from_the_leaving_atom": 76}]}, {"point": "intermediate 1", "what": "an adduct", "molecules": "Si₂H₁₀PNO₆F⁺ + 4 H₂O", "free_energy_at_25_C_kJ_per_mol": {"ωB97M-V": 16.4, "PBE0-D3(BJ)": 8.6, "r²SCAN-D4": 9.5, "LC-ωPBE-D3(BJ)": 11.3, "ωB97M-V in C-PCM": 18.0}, "energy_without_thermal_terms_by_ωB97M-V_kJ_per_mol": -83.6, "centre": "Si2", "centre's_charge": 1.92, "centre's_neighbours": [{"atoms": "Si2–N5", "group": "NH₂(Si), which leaves", "length_ang": 1.858, "bond_order": 0.53, "charge": -0.95, "hydrogen_bonds_accepted": 0}, {"atoms": "Si2–O1", "group": "OH", "length_ang": 1.664, "bond_order": 0.72, "charge": -0.86, "hydrogen_bonds_accepted": 1, "angle_from_the_leaving_atom": 115}, {"atoms": "Si2–O3", "group": "OH", "length_ang": 1.662, "bond_order": 0.73, "charge": -0.86, "hydrogen_bonds_accepted": 1, "angle_from_the_leaving_atom": 117}, {"atoms": "Si2–F4", "group": "F", "length_ang": 1.697, "bond_order": 0.52, "charge": -0.64, "hydrogen_bonds_accepted": 0, "angle_from_the_leaving_atom": 89}, {"atoms": "Si2–O11", "group": "O(P)", "length_ang": 1.759, "bond_order": 0.49, "charge": -0.97, "hydrogen_bonds_accepted": 0, "angle_from_the_leaving_atom": 88}]}, {"point": "saddle 2", "what": "Between the two ends of its descents, Si2–N5 breaks, H16 moves from O1 to N5 and H28 moves from O13 to O1.", "unstable_mode_per_cm": "141i", "that_mode_mostly_changes": ["Si2–N5"], "free_energy_at_25_C_kJ_per_mol": {"ωB97M-V": 28.9, "PBE0-D3(BJ)": 26.2, "r²SCAN-D4": 22.4, "LC-ωPBE-D3(BJ)": 32.8, "ωB97M-V in C-PCM": 39.9}, "energy_without_thermal_terms_by_ωB97M-V_kJ_per_mol": -66.0, "centre": "Si2", "centre's_charge": 1.97, "centre's_neighbours": [{"atoms": "Si2–N5", "group": "NH₂(Si), which leaves", "length_ang": 2.506, "bond_order": 0.2, "charge": -0.99, "hydrogen_bonds_accepted": 0}, {"atoms": "Si2–O1", "group": "OH", "length_ang": 1.637, "bond_order": 0.74, "charge": -0.85, "hydrogen_bonds_accepted": 1, "angle_from_the_leaving_atom": 83}, {"atoms": "Si2–O3", "group": "OH", "length_ang": 1.63, "bond_order": 0.76, "charge": -0.87, "hydrogen_bonds_accepted": 1, "angle_from_the_leaving_atom": 84}, {"atoms": "Si2–F4", "group": "F", "length_ang": 1.605, "bond_order": 0.62, "charge": -0.57, "hydrogen_bonds_accepted": 0, "angle_from_the_leaving_atom": 78}, {"atoms": "Si2–O11", "group": "O(P)", "length_ang": 1.669, "bond_order": 0.63, "charge": -0.97, "hydrogen_bonds_accepted": 0, "angle_from_the_leaving_atom": 175}]}, {"point": "the products' complex", "molecules": "SiH₄PO₆F + SiH₆N⁺ + 4 H₂O", "free_energy_at_25_C_kJ_per_mol": {"ωB97M-V": -32.9, "PBE0-D3(BJ)": -38.4, "r²SCAN-D4": -37.9, "LC-ωPBE-D3(BJ)": -31.7, "ωB97M-V in C-PCM": -30.4}, "energy_without_thermal_terms_by_ωB97M-V_kJ_per_mol": -127.9, "centre": "Si2", "centre's_charge": 2.01, "centre's_neighbours": [{"atoms": "Si2–N5", "group": "NH₃(Si), which leaves", "length_ang": 4.085, "bond_order": 0, "charge": -0.78, "hydrogen_bonds_accepted": 0}, {"atoms": "Si2–O1", "group": "OH", "length_ang": 1.612, "bond_order": 0.8, "charge": -0.92, "hydrogen_bonds_accepted": 0}, {"atoms": "Si2–O3", "group": "OH", "length_ang": 1.607, "bond_order": 0.82, "charge": -0.93, "hydrogen_bonds_accepted": 0}, {"atoms": "Si2–F4", "group": "F", "length_ang": 1.599, "bond_order": 0.64, "charge": -0.58, "hydrogen_bonds_accepted": 0}, {"atoms": "Si2–O11", "group": "O(P)", "length_ang": 1.651, "bond_order": 0.66, "charge": -0.98, "hydrogen_bonds_accepted": 0}]}], "barrier": {"at_25_C_kJ_per_mol": {"ωB97M-V": 33.9, "PBE0-D3(BJ)": 32.0, "r²SCAN-D4": 32.5, "LC-ωPBE-D3(BJ)": 35.4, "ωB97M-V in C-PCM": 39.9}, "range_over_the_methods_kJ_per_mol": 7.9, "that_range_as_percent_of_ωB97M-V's_barrier": 23, "by_ωB97M-V_it_runs": "from the separate reactants to saddle 1", "its_parts_by_ωB97M-V_kJ_per_mol": {"energy_in_a_vacuum": -61.4, "the_continuum": 0.8, "zero_point_energy": 26.1, "thermal_enthalpy": -8.8, "minus_T_times_entropy": 77.3}, "the_same_rise_by_the_structures'_B3LYP-D4_kJ_per_mol": 27.8}, "rates": [{"celsius": 25, "barrier_by_ωB97M-V_kJ_per_mol": 33.9, "log10_of_the_rate_per_second_with_1_mol_per_L_of_etchant_with_its_parts_together": {"ωB97M-V": 6.8, "PBE0-D3(BJ)": 7.2, "r²SCAN-D4": 7.1, "LC-ωPBE-D3(BJ)": 6.6, "ωB97M-V in C-PCM": 5.8}}, {"celsius": 80, "barrier_by_ωB97M-V_kJ_per_mol": 47.3, "log10_of_the_rate_per_second_with_1_mol_per_L_of_etchant_with_its_parts_together": {"ωB97M-V": 5.9, "PBE0-D3(BJ)": 6.1, "r²SCAN-D4": 6.1, "LC-ωPBE-D3(BJ)": 5.7, "ωB97M-V in C-PCM": 5.0}}, {"celsius": 160, "barrier_by_ωB97M-V_kJ_per_mol": 66.6, "log10_of_the_rate_per_second_with_1_mol_per_L_of_etchant_with_its_parts_together": {"ωB97M-V": 4.9, "PBE0-D3(BJ)": 5.1, "r²SCAN-D4": 5.1, "LC-ωPBE-D3(BJ)": 4.7, "ωB97M-V in C-PCM": 4.2}}], "other_minima": [{"point": "intermediate 2", "what": "an adduct", "molecules": "Si₂H₁₀PNO₆F⁺ + 4 H₂O", "free_energy_at_25_C_kJ_per_mol": {"ωB97M-V": 19.5, "PBE0-D3(BJ)": 15.7, "r²SCAN-D4": 16.1, "LC-ωPBE-D3(BJ)": 16.9, "ωB97M-V in C-PCM": 25.7}, "energy_without_thermal_terms_by_ωB97M-V_kJ_per_mol": -76.7, "centre": "Si2", "centre's_charge": 1.93, "centre's_neighbours": [{"atoms": "Si2–N5", "group": "NH₂(Si), which leaves", "length_ang": 1.928, "bond_order": 0.48, "charge": -0.94, "hydrogen_bonds_accepted": 0}, {"atoms": "Si2–O1", "group": "OH₂", "length_ang": 1.812, "bond_order": 0.49, "charge": -0.72, "hydrogen_bonds_accepted": 0, "angle_from_the_leaving_atom": 175}, {"atoms": "Si2–O3", "group": "OH", "length_ang": 1.64, "bond_order": 0.77, "charge": -0.9, "hydrogen_bonds_accepted": 0, "angle_from_the_leaving_atom": 88}, {"atoms": "Si2–F4", "group": "F", "length_ang": 1.627, "bond_order": 0.6, "charge": -0.58, "hydrogen_bonds_accepted": 0, "angle_from_the_leaving_atom": 88}, {"atoms": "Si2–O11", "group": "O(P)", "length_ang": 1.662, "bond_order": 0.63, "charge": -0.98, "hydrogen_bonds_accepted": 0, "angle_from_the_leaving_atom": 90}]}], "ways_into_side_wells": [{"from": "intermediate 1", "to": "intermediate 2", "point": "saddle 3", "what": "Between the two ends of its descents, H16 moves from O12 to O1.", "unstable_mode_per_cm": "628i", "that_mode_mostly_changes": ["O1–H16", "O12–H16"], "free_energy_at_25_C_kJ_per_mol": {"ωB97M-V": 23.5, "PBE0-D3(BJ)": 17.4, "r²SCAN-D4": 15.5, "LC-ωPBE-D3(BJ)": 20.1, "ωB97M-V in C-PCM": 27.9}, "energy_without_thermal_terms_by_ωB97M-V_kJ_per_mol": -69.7, "centre": "Si2", "centre's_charge": 1.93, "centre's_neighbours": [{"atoms": "Si2–N5", "group": "NH₂(Si), which leaves", "length_ang": 1.961, "bond_order": 0.45, "charge": -0.93, "hydrogen_bonds_accepted": 0}, {"atoms": "Si2–O1", "group": "OH", "length_ang": 1.748, "bond_order": 0.57, "charge": -0.8, "hydrogen_bonds_accepted": 1, "angle_from_the_leaving_atom": 176}, {"atoms": "Si2–O3", "group": "OH", "length_ang": 1.648, "bond_order": 0.74, "charge": -0.9, "hydrogen_bonds_accepted": 0, "angle_from_the_leaving_atom": 86}, {"atoms": "Si2–F4", "group": "F", "length_ang": 1.631, "bond_order": 0.6, "charge": -0.59, "hydrogen_bonds_accepted": 0, "angle_from_the_leaving_atom": 86}, {"atoms": "Si2–O11", "group": "O(P)", "length_ang": 1.68, "bond_order": 0.61, "charge": -0.98, "hydrogen_bonds_accepted": 0, "angle_from_the_leaving_atom": 87}], "other_changing_bonds": [{"atoms": "O1–H16", "length_ang": 1.219, "bond_order": 0.41}, {"atoms": "O12–H16", "length_ang": 1.199, "bond_order": 0.43}]}, {"from": "the reactants' complex", "to": "an adduct", "point": "saddle 4", "what": "Between the two ends of its descents, Si2–O11 forms.", "unstable_mode_per_cm": "131i", "that_mode_mostly_changes": ["Si2–O11"], "free_energy_at_25_C_kJ_per_mol": {"ωB97M-V": 59.6, "PBE0-D3(BJ)": 58.8, "r²SCAN-D4": 56.7, "LC-ωPBE-D3(BJ)": 64.7, "ωB97M-V in C-PCM": 74.7}, "energy_without_thermal_terms_by_ωB97M-V_kJ_per_mol": -36.7, "centre": "Si2", "centre's_charge": 1.94, "centre's_neighbours": [{"atoms": "Si2–N5", "group": "NH(Si), which leaves", "length_ang": 1.69, "bond_order": 0.83, "charge": -1.19, "hydrogen_bonds_accepted": 0}, {"atoms": "Si2–O1", "group": "OH", "length_ang": 1.643, "bond_order": 0.73, "charge": -0.87, "hydrogen_bonds_accepted": 1, "angle_from_the_leaving_atom": 121}, {"atoms": "Si2–O3", "group": "OH", "length_ang": 1.667, "bond_order": 0.68, "charge": -0.84, "hydrogen_bonds_accepted": 2, "angle_from_the_leaving_atom": 118}, {"atoms": "Si2–F4", "group": "F", "length_ang": 1.632, "bond_order": 0.6, "charge": -0.6, "hydrogen_bonds_accepted": 0, "angle_from_the_leaving_atom": 102}, {"atoms": "Si2–O11", "group": "O(P)", "length_ang": 2.536, "bond_order": 0.11, "charge": -1.0, "hydrogen_bonds_accepted": 0, "angle_from_the_leaving_atom": 77}]}], "net_reaction": {"about": "That bond's reaction with the neutral reagent, between separate molecules in the continuum with no explicit water, each at 1 mol/L but for water, which is pure. Against eight measured equilibria, ωB97M-V's net reactions are 28 kJ/mol (109%) too favourable for the four in which HF replaces a borate's OH, and 6 (47%) off on average for the rest.", "smiles": "O=P(O)(O)O + O[Si](O)(F)N[SiH3] >> N[SiH3] + O=P(O)(O)O[Si](O)(O)F", "free_energy_at_25_C_kJ_per_mol": {"ωB97M-V": -22.2, "PBE0-D3(BJ)": -20.4, "r²SCAN-D4": -24.4, "LC-ωPBE-D3(BJ)": -20.7, "CCSD(T)": -23.2, "ωB97M-V in C-PCM": -25.5}, "energy_without_thermal_terms_by_ωB97M-V_kJ_per_mol": -23.2}, "other_saddles_or_held_points": {"about": "These are the structures' own B3LYP-D4 energies, with no thermal terms, above the reactants' complex. None is on the paths above.", "list": [{"between": ["the products' complex", "intermediate 2"], "is_a_saddle": true, "energy_kJ_per_mol": 31.0, "changing_bonds_ang": ["O–H 1.50", "Si–N 2.49", "O–H 1.04"]}, {"between": ["intermediate 1", "an adduct"], "is_a_saddle": true, "energy_kJ_per_mol": 37.7, "changing_bonds_ang": ["N–H 2.65", "O–H 1.05", "O–H 1.46"]}]}, "starts_in_the_search": 10377, "series": ["Si–NHSiH₃, with OH or F on the centre, in which what changes is the number of F groups on the centre", "Si(OH)₂F–NHSiH₃ with each etchant"], "structures_ang": {"the separate cluster": ["O 1.959 0.740 -1.423", "Si 1.057 0.473 -0.090", "O 0.198 1.749 0.450", "F 2.207 0.160 1.001", "N -0.049 -0.793 -0.254", "Si -1.603 -1.010 0.503", "H 1.513 0.942 -2.260", "H 0.645 2.540 0.787", "H 0.229 -1.545 -0.888", "H -1.541 -0.565 1.915", "H -2.675 -0.238 -0.178", "H -1.939 -2.452 0.436"], "the reactants' complex": ["O -0.332 -2.489 -1.015", "Si 0.863 -2.056 -0.053", "O 0.503 -1.599 1.445", "F 1.945 -3.224 0.012", "N 1.769 -0.716 -0.858", "Si 2.001 -0.776 -2.686", "O -1.118 1.993 1.671", "P 0.102 2.315 0.744", "O 1.409 2.367 1.581", "O -0.049 3.843 0.375", "O 0.162 1.407 -0.444", "O -1.980 0.942 -2.086", "O -1.864 -0.502 1.739", "O 2.181 0.233 2.723", "O -2.608 -1.257 -0.736", "H -1.251 -2.069 -0.950", "H -0.406 -1.212 1.644", "H 2.681 -0.580 -0.394", "H 3.036 0.232 -2.979", "H 0.686 -0.437 -3.253", "H 2.430 -2.150 -3.004", "H -1.432 1.029 1.695", "H 1.710 1.496 2.054", "H -0.802 4.056 -0.204", "H 1.223 0.178 -0.649", "H -2.600 1.685 -2.017", "H -1.212 1.190 -1.518", "H -2.326 -0.781 0.905", "H -2.428 -0.767 2.483", "H 1.606 -0.491 2.390", "H 2.042 0.260 3.683", "H -3.434 -1.687 -1.008", "H -2.507 -0.432 -1.293"], "saddle 1": ["O 0.134 -1.297 3.084", "Si 0.265 -1.787 1.548", "O -1.031 -2.029 0.607", "F 0.768 -3.308 1.758", "N 1.737 -1.172 0.670", "Si 2.604 0.369 1.225", "O -1.618 2.617 0.694", "P -1.062 1.249 0.205", "O -0.339 1.548 -1.154", "O -2.315 0.357 -0.084", "O -0.180 0.562 1.203", "O -2.869 -0.364 -2.425", "O 0.089 4.253 1.710", "O 0.986 -0.543 -1.964", "O -0.997 -2.352 -2.219", "H -0.162 -0.382 3.219", "H -1.647 -1.284 0.431", "H 1.477 -1.002 -0.340", "H 4.028 -0.025 1.157", "H 2.216 0.673 2.608", "H 2.312 1.427 0.249", "H -0.931 3.266 1.089", "H 0.195 0.773 -1.530", "H -2.607 0.272 -3.110", "H 2.426 -1.937 0.628", "H -2.236 -1.120 -2.507", "H -2.562 0.146 -1.079", "H 0.818 3.767 2.129", "H 0.513 4.801 1.029", "H 0.340 -1.244 -2.235", "H 1.652 -0.477 -2.665", "H -1.022 -2.547 -1.260", "H -0.982 -3.208 -2.674"], "intermediate 1": ["O -0.486 0.746 2.578", "Si -0.042 -0.523 1.598", "O -1.007 -1.762 1.056", "F 0.503 -1.432 2.923", "N 1.708 -0.475 0.974", "Si 2.640 1.083 1.226", "O -0.959 2.784 -0.608", "P -0.869 1.298 -0.993", "O 0.222 1.155 -2.093", "O -2.251 0.917 -1.576", "O -0.505 0.427 0.191", "O -2.409 -1.212 -2.915", "O -0.613 -2.659 -1.521", "O 1.505 -1.039 -1.845", "O -0.659 3.322 1.803", "H -0.347 0.598 3.526", "H -1.019 -2.539 1.637", "H 1.719 -0.693 -0.050", "H 3.970 0.854 0.631", "H 2.703 1.289 2.684", "H 1.886 2.137 0.530", "H -0.839 3.044 0.414", "H 0.770 0.286 -2.068", "H -2.327 0.032 -2.128", "H 2.235 -1.240 1.418", "H -3.294 -1.605 -2.855", "H -1.799 -1.846 -2.455", "H -0.577 -3.627 -1.552", "H -0.802 -2.418 -0.582", "H 2.200 -1.297 -2.470", "H 0.818 -1.756 -1.844", "H -0.624 2.411 2.193", "H -1.451 3.741 2.174"], "saddle 2": ["O 1.592 -0.225 -0.169", "Si 0.382 0.089 0.889", "O -0.620 -1.096 1.388", "F 0.645 1.291 1.920", "N 1.972 -0.954 2.522", "Si 1.651 -0.514 4.206", "O -3.152 1.050 -0.241", "P -1.870 0.863 -1.104", "O -1.770 1.905 -2.156", "O -1.964 -0.609 -1.649", "O -0.634 0.920 -0.142", "O -0.287 -1.244 -3.615", "O 1.625 0.338 -2.744", "O 0.642 2.616 -3.039", "O -3.312 -0.517 1.787", "H 2.371 -0.734 0.100", "H -0.291 -1.856 1.890", "H 2.900 -0.628 2.232", "H 2.112 0.876 4.402", "H 2.363 -1.413 5.148", "H 0.194 -0.627 4.441", "H -3.259 0.444 0.581", "H -0.279 2.453 -2.696", "H -1.333 -0.855 -2.388", "H 1.975 -1.968 2.366", "H -2.374 -0.810 1.811", "H -0.638 -1.022 -4.494", "H 1.638 0.142 -1.759", "H 1.256 1.324 -2.866", "H 1.037 3.275 -2.446", "H -0.055 -2.187 -3.656", "H 0.939 -0.284 -3.141", "H -3.456 -0.042 2.621"], "the products' complex": ["O -0.795 -1.503 -0.714", "Si -1.876 -0.693 0.166", "O -2.267 -1.464 1.521", "F -3.236 -0.485 -0.647", "N 1.872 -1.666 1.467", "Si 1.691 -3.192 0.450", "O 0.024 1.429 2.537", "P -0.100 1.620 1.075", "O 1.171 1.056 0.332", "O -0.324 3.105 0.699", "O -1.328 0.840 0.443", "O -0.633 3.825 -1.700", "O -1.267 1.631 -3.214", "O -0.247 -1.188 3.264", "O 0.745 0.218 -2.090", "H -0.205 -0.994 -1.329", "H -1.590 -1.473 2.253", "H 1.740 -0.786 0.935", "H 1.884 -2.789 -0.951", "H 0.358 -3.734 0.749", "H 2.769 -4.078 0.929", "H 0.195 4.178 -2.065", "H 1.075 0.839 -0.654", "H -0.435 3.368 -0.303", "H 1.473 -0.019 -2.684", "H -2.112 1.220 -2.967", "H -0.873 3.060 -2.279", "H -1.320 1.769 -4.173", "H -0.144 -0.205 3.214", "H 2.800 -1.598 1.906", "H -0.301 -1.419 4.204", "H 0.090 0.743 -2.617", "H 1.165 -1.616 2.242"], "intermediate 2": ["O 2.130 0.195 -0.403", "Si 0.564 0.930 -0.942", "O 0.971 2.400 -0.338", "F 0.900 0.386 -2.438", "N -1.038 1.732 -1.655", "Si -2.099 0.745 -2.751", "O -1.029 -2.087 1.354", "P -0.912 -0.530 1.344", "O -0.090 0.054 2.435", "O -2.419 -0.112 1.358", "O -0.356 -0.147 -0.074", "O 2.556 0.424 2.114", "O 1.255 -3.364 1.365", "O -2.741 2.383 0.659", "O 2.455 -2.294 -0.901", "H 2.369 0.285 0.593", "H 1.827 2.501 0.104", "H -0.769 2.595 -2.146", "H -1.550 0.885 -4.113", "H -3.458 1.316 -2.656", "H -2.069 -0.650 -2.280", "H -0.154 -2.592 1.390", "H -2.592 0.860 1.141", "H 1.620 0.251 2.391", "H -1.605 2.064 -0.849", "H 2.269 -0.794 -0.646", "H 3.077 -0.313 2.470", "H 1.160 -4.331 1.385", "H 1.794 -3.145 2.144", "H -2.407 3.027 1.305", "H -3.649 2.663 0.460", "H 2.028 -2.749 -0.137", "H 1.961 -2.585 -1.684"], "saddle 3": ["O 1.347 0.081 -0.749", "Si 0.071 1.050 -1.450", "O 0.739 2.471 -0.948", "F 0.297 0.338 -2.900", "N -1.281 2.157 -2.339", "Si -2.034 3.497 -1.369", "O -1.663 -1.698 0.806", "P -1.607 -0.146 0.839", "O -0.781 0.458 1.917", "O -3.151 0.176 0.947", "O -1.190 0.353 -0.586", "O 1.840 0.278 1.608", "O 0.429 -3.145 1.134", "O 2.530 -2.142 2.564", "O 1.414 -2.482 -1.352", "H 1.655 0.163 0.428", "H 1.565 2.419 -0.444", "H -2.011 1.527 -2.696", "H -2.134 3.043 0.030", "H -3.377 3.733 -1.940", "H -1.175 4.684 -1.523", "H -0.804 -2.227 0.976", "H -3.373 1.123 0.975", "H 0.898 0.372 1.925", "H -0.855 2.559 -3.184", "H 1.376 -0.888 -1.019", "H 2.162 -0.591 1.970", "H 0.214 -4.047 1.417", "H 1.162 -2.833 1.722", "H 3.391 -2.497 2.286", "H 2.524 -2.210 3.533", "H 1.036 -2.865 -0.526", "H 0.784 -2.712 -2.052"], "saddle 4": ["O 1.363 -2.204 -0.079", "Si 0.045 -2.001 -1.040", "O -1.212 -1.448 -0.095", "F -0.434 -3.531 -1.345", "N 0.205 -1.373 -2.602", "Si 0.611 0.170 -3.301", "O 1.617 1.609 1.454", "P 0.810 1.681 0.110", "O -0.596 2.278 0.446", "O 1.483 2.871 -0.690", "O 0.763 0.395 -0.621", "O 1.687 -0.886 2.278", "O -0.887 -0.803 2.482", "O -2.479 0.996 -0.653", "O -1.490 1.591 3.015", "H 1.999 -2.893 -0.327", "H -1.965 -2.064 -0.044", "H -0.029 -2.070 -3.312", "H 1.997 0.617 -3.042", "H -0.345 1.255 -2.984", "H 0.505 -0.081 -4.767", "H -1.386 1.808 -0.040", "H -1.233 2.048 2.185", "H 2.406 2.713 -0.957", "H 1.707 0.680 1.832", "H 2.319 -1.253 2.916", "H 1.729 -1.438 1.457", "H -1.072 -0.983 1.514", "H 0.123 -0.858 2.563", "H -2.102 0.093 -0.564", "H -2.520 1.164 -1.608", "H -2.443 1.742 3.115", "H -1.176 0.175 2.706"]}, "run_times": ["search by a learned potential (OrbMol-v2) plus a model of solvation (33 atoms): 887 s on 32 vCPUs (AMD EPYC).", "convergence of saddles, with the descents to their ends, by B3LYP-D4 in C-PCM water, in PySCF, 6 runs (33 atoms): 996 to 1,563 s each on 16 vCPUs (AMD EPYC).", "relaxation of the lowest candidates by B3LYP-D4 in C-PCM water, in PySCF, 4 runs (33 atoms): 568 to 864 s each on 16 vCPUs (AMD EPYC).", "vibrations by B3LYP-D4 in C-PCM water, in PySCF, 8 runs (33 atoms): 1,320 to 1,894 s each on 32 vCPUs (AMD EPYC, Intel Xeon).", "def2-TZVPD single points in PySCF, in four functionals in SMD water, and in ωB97M-V also in C-PCM and a vacuum, 10 runs (33 atoms): 1,120 to 1,484 s each on 8 vCPUs (AMD EPYC, Intel Xeon).", "search by a learned potential (OrbMol-v2) plus a model of solvation, 4 runs (12 to 21 atoms): 90 to 1,065 s each on 16 vCPUs (AMD EPYC, Intel Xeon).", "relaxation of the lowest candidates by B3LYP-D4 in C-PCM water, in PySCF, 4 runs (7 to 13 atoms): 19 to 359 s each on 4 vCPUs (AMD EPYC).", "vibrations by B3LYP-D4 in C-PCM water, in PySCF, 3 runs (7 to 12 atoms): 32 to 370 s each on 4 vCPUs (AMD EPYC).", "relaxation of the lowest candidates by B3LYP-D4 in C-PCM water, in PySCF, 2 runs (21 atoms): 169 to 338 s each on 8 vCPUs (AMD EPYC).", "vibrations by B3LYP-D4 in C-PCM water, in PySCF, 3 runs (13 to 21 atoms): 157 to 357 s each on 16 vCPUs (AMD EPYC, Intel Xeon).", "def2-TZVPD single points in PySCF, in four functionals in SMD water, and in ωB97M-V also in C-PCM and a vacuum, 6 runs (7 to 21 atoms): 45 to 501 s each on 4 vCPUs (AMD EPYC, Intel Xeon).", "search by a learned potential (OrbMol-v2) plus a model of solvation, 2 runs (7 to 8 atoms): 22 to 161 s each on 4 vCPUs (AMD EPYC)."]}